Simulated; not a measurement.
{"series": "Capture at the levels of Ti_Ga–Zn_Ga in β-Ga₂O₃", "what_changes": "the charge", "about": "These values are gathered from the members' own records, and the series may have further members that aren't given here. A pair of members is compared in the methods that have both. The methods disagree on it if two put it in opposite orders, each by more than any stated margin, and it's otherwise too close to tell if one is within that margin. Signs are counted likewise. A percentage is null where the mean size is within the margin. Agreement between methods doesn't show that they're right.", "quantities": [{"quantity": "the level above the valence band, in eV", "methods_and_checks": ["DFT, in supercells of 120 to 224 sites, with the screened hybrid HSE06, r²SCAN with 1/ε∞ of exact exchange (DD-r²SCAN), the middle-range hybrid HISS and plain r²SCAN. Each has its own band edges and its own curves, along the line between the two charges' minima. A small v is a vacancy. HSE06's levels passed their lab check, missing 55 measured ones, mostly in Si, Ge and GaN, by 0.13 eV on average (10% of the gap), while HISS's and r²SCAN's failed it. HSE06's differences within a host missed by 0.14 eV, nearly their own mean size, its only three in oxides were about 0.4 eV too shallow, and no gate oxide or silicon nitride was checked."], "members": [{"member": "(+2/+1)", "note": "It lies on site 1 of Ga's 2 kinds (4 O at a mean 1.84 Å in the crystal) and site 2 of Ga's 2 kinds (6 O at a mean 2.00 Å in the crystal). Its own record has further notes. It's outside the gap in r²SCAN.", "HSE06": 0.32, "DD-r²SCAN": 1.01, "HISS": 0.82, "r²SCAN": -0.34}, {"member": "(+1/0)", "note": "It lies on site 1 of Ga's 2 kinds (4 O at a mean 1.84 Å in the crystal) and site 2 of Ga's 2 kinds (6 O at a mean 2.00 Å in the crystal). Its own record has further notes. It's outside the gap in r²SCAN.", "HSE06": 0.64, "DD-r²SCAN": 1.38, "HISS": 1.18, "r²SCAN": 0.0}], "agreement": {"margin": 0.03, "all methods": {"on_each_member's_sign": {"agree": 0}, "on_each_pair's_order": {"disagree": 0}}, "DD-r²SCAN against HSE06": {"on_each_member's_sign": {"disagree": 0}, "on_each_pair's_order": {"disagree": 0}, "mean_difference": 0.715, "mean_absolute_difference_as_percent_of_the_mean_size": 149.0, "mean_absolute_difference_in_changes_between_members_as_percent_of_their_mean_size": 15.6}, "HISS against HSE06": {"on_each_member's_sign": {"disagree": 0}, "on_each_pair's_order": {"disagree": 0}, "mean_difference": 0.52, "mean_absolute_difference_as_percent_of_the_mean_size": 108.3, "mean_absolute_difference_in_changes_between_members_as_percent_of_their_mean_size": 12.5}, "r²SCAN against HSE06": {"on_each_member's_sign": {"agree": 0}, "on_each_pair's_order": {"disagree": 0}, "mean_absolute_difference_as_percent_of_the_mean_size": 135.4, "mean_absolute_difference_in_changes_between_members_as_percent_of_their_mean_size": 6.3}}}, {"quantity": "the mean of the two charges' relaxation energies, in eV", "methods_and_checks": ["DFT, in supercells of 120 to 224 sites, with the screened hybrid HSE06, r²SCAN with 1/ε∞ of exact exchange (DD-r²SCAN), the middle-range hybrid HISS and plain r²SCAN. Each has its own band edges and its own curves, along the line between the two charges' minima. A small v is a vacancy. These missed their lab check: 20 in HSE06, mostly in GaN, were too large by 0.17 eV on average (53% of their mean), as an offset and not a factor, though changes within a host were good to 28%."], "members": [{"member": "(+2/+1)", "note": "It lies on site 1 of Ga's 2 kinds (4 O at a mean 1.84 Å in the crystal) and site 2 of Ga's 2 kinds (6 O at a mean 2.00 Å in the crystal). Its own record has further notes. HSE06's and r²SCAN's rest on an extended curve.", "HSE06": 1.22, "DD-r²SCAN": 1.34}, {"member": "(+1/0)", "note": "It lies on site 1 of Ga's 2 kinds (4 O at a mean 1.84 Å in the crystal) and site 2 of Ga's 2 kinds (6 O at a mean 2.00 Å in the crystal). Its own record has further notes. HSE06's and r²SCAN's rest on an extended curve.", "HSE06": 1.18, "DD-r²SCAN": 1.31, "HISS": 1.38}]}, {"quantity": "the classical barrier to capturing an electron, in eV, where the level is in the gap and the curves give one under 2.5", "methods_and_checks": ["DFT, in supercells of 120 to 224 sites, with the screened hybrid HSE06, r²SCAN with 1/ε∞ of exact exchange (DD-r²SCAN), the middle-range hybrid HISS and plain r²SCAN. Each has its own band edges and its own curves, along the line between the two charges' minima. A small v is a vacancy. These missed their lab check: half of 16 in HSE06 were 0.12 to 2.3 eV where the measured activation energy is under 0.09, so a high one doesn't show that the real capture is slow."], "members": [{"member": "(+2/+1)", "note": "It lies on site 1 of Ga's 2 kinds (4 O at a mean 1.84 Å in the crystal) and site 2 of Ga's 2 kinds (6 O at a mean 2.00 Å in the crystal). Its own record has further notes. HSE06's, DD-r²SCAN's and HISS's rest on an extended curve."}, {"member": "(+1/0)", "note": "It lies on site 1 of Ga's 2 kinds (4 O at a mean 1.84 Å in the crystal) and site 2 of Ga's 2 kinds (6 O at a mean 2.00 Å in the crystal). Its own record has further notes."}]}, {"quantity": "the classical barrier to capturing a hole, in eV, where the level is in the gap and the curves give one under 2.5", "methods_and_checks": ["DFT, in supercells of 120 to 224 sites, with the screened hybrid HSE06, r²SCAN with 1/ε∞ of exact exchange (DD-r²SCAN), the middle-range hybrid HISS and plain r²SCAN. Each has its own band edges and its own curves, along the line between the two charges' minima. A small v is a vacancy. These missed their lab check: half of 16 in HSE06 were 0.12 to 2.3 eV where the measured activation energy is under 0.09, so a high one doesn't show that the real capture is slow."], "members": [{"member": "(+2/+1)", "note": "It lies on site 1 of Ga's 2 kinds (4 O at a mean 1.84 Å in the crystal) and site 2 of Ga's 2 kinds (6 O at a mean 2.00 Å in the crystal). Its own record has further notes.", "DD-r²SCAN": 0.01, "HISS": 0.05}, {"member": "(+1/0)", "note": "It lies on site 1 of Ga's 2 kinds (4 O at a mean 1.84 Å in the crystal) and site 2 of Ga's 2 kinds (6 O at a mean 2.00 Å in the crystal). Its own record has further notes. HSE06's and DD-r²SCAN's rest on an extended curve.", "HSE06": 0.04, "DD-r²SCAN": 0.01, "HISS": 0.0}]}]}